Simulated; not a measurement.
{"formula": "GeSi2As3", "space_group": "C2/m", "property": "point defect", "of": {"defect": "Sn on As's site", "site": ["As", "4i", 0.3426, 0, 0.9507]}, "method": {"name": "r²SCAN+rVV10 supercell at one k-point, searched from several starting structures in PBEsol, corrected for its size, and set against HSE06's band edges", "program": "VASP 6.6.1, with our DFT code for the band edges and the permittivity, and pydefect 0.10.1 for the correction", "known_error": "Twenty-four acceptors' levels were 0.26 eV from measured ones on average, and mostly too deep; formation energies were 0.5 eV off for Schottky and Frenkel pairs, nearly all in halides, and a like calculation of neutral oxygen vacancies was 0.8 eV off."}, "notes": ["Only the nearest neighbours are listed, so longer bonds may be left out."], "caution": "The crystal's structure or ground state is in some doubt; see the notes after the results.", "structure": {"cell": {"a": 16.132, "b": 3.707, "c": 9.63, "beta": 105.05}, "sites": [["Ge", "4i", 0.0682, 0, 0.0923], ["Si", "4i", 0.262, 0, 0.7066], ["Si", "4i", 0.3683, 0, 0.582], ["As", "4i", 0.0388, 0, 0.3325], ["As", "4i", 0.3344, 0, 0.3269], ["As", "4i", 0.3426, 0, 0.9507]], "relaxed_in": "r²SCAN+rVV10", "starting_structure": "a calculated one from the Open Quantum Materials Database"}, "values": {"host_band_gap_eV": 1.25, "stable_charges": [0, -1], "transition_levels": [{"charges": "0/-1", "above_valence_band_eV": 0.06, "below_conduction_band_eV": 1.19, "kind": "shallow acceptor"}], "formation_energy_with_fermi_level_at_valence_band_top_eV": {"0": 1.35, "-1": 1.41}, "formation_energy_with_fermi_level_in_mid_gap_eV": 0.79, "growth_for_these_energies": {"favours_the_defect": "most", "chemical_potentials_from_elements_at_0_K_eV": {"Sn": -0.06, "As": -0.12}, "in_equilibrium_with": ["elemental Ge", "solid SiAs (structure by analogy)", "solid Sn₄As₃ from the Materials Project"]}}, "ground_state": {"method": "r²SCAN+rVV10", "program": "our DFT code", "energy_above_hull_meV_per_atom": 0, "magnetic_order": "none"}, "notes_on_the_results": {"notes": ["Charges from +1 to −1 were calculated, in a supercell of 48 atoms whose images lie 9.8 Å apart. There, at one mean-value k-point, away from Γ, VASP relaxed ten defect structures with PBEsol, and then, with r²SCAN+rVV10, the best at each charge that the defect held. A relaxation stops, often at its first step in the second functional, once it is predicted to gain under 4 meV more in the first or 8 meV in the second, and that gain is counted. One that runs out of steps may have up to 50 meV left. The size correction (after Kumagai and Oba) uses a static permittivity of 8.8 to 12.5 by axis. Of three sites it is on the one that is lowest at a charge of −1, by 0.02 and 0.18 eV in PBEsol. Its other charges were started only there, and on another site its levels may differ.", "Aligned by the mean electrostatic potential, HSE06's valence-band top lies 0.15 eV below r²SCAN+rVV10's, and its conduction-band bottom 0.21 eV above r²SCAN+rVV10's, whose gap is 0.90 eV with the supercell's settings. Unless it is said below, a deep level stays put while those edges move, so its depth changes by that edge's shift.", "The level (0/−1) is shallow: no deeper state of its hole was found by a search that began in PBEsol, and a hydrogen-like model with a calculated band mass of 0.53 free-electron masses binds it by roughly 0.059 eV.", "At a charge of −1, it has 1 Si at 2.61 Å and 2 Ge at 2.65 Å, where As had 1 Si at 2.37 Å and 2 Ge at 2.45 Å, and lies 0.4 Å off the site.", "The remaining notes are on the crystal's structure and ground state.", "At its size, the gap in r²SCAN+rVV10 is typically 20 to 40% too narrow, by our tests, and can be under half the real one."]}, "run_times": {"this_property": ["Our DFT code, r²SCAN single point, 2 runs (12 atoms): 7 s (36 k-points) and 13 s (144 k-points) on 4 vCPUs (AMD EPYC).", "Our DFT code, r²SCAN single point with band energies (12 atoms, 36 k-points, bands at 90 k-points): 5 s on 16 vCPUs (AMD EPYC).", "Our DFT code, r²SCAN single point with band energies, 2 runs (12 atoms, 36 k-points): 13 s (bands at 32 k-points) and 16 s (bands at 45 k-points) on 4 vCPUs (AMD EPYC).", "Our DFT code, HSE06 single point with band energies (12 atoms, 60 k-points, bands at 4 k-points): 2.5 min on 16 vCPUs (AMD EPYC).", "Our DFT code, r²SCAN single point with band energies (12 atoms, 81 k-points, bands at 4 k-points): 12 s on 4 vCPUs (AMD EPYC).", "Our DFT code, r²SCAN DFPT Γ-point phonons, permittivity and Born charges with their ground state (12 atoms, 96 k-points, further k-points of its own for the field's response): 1.9 min on 16 vCPUs (AMD EPYC).", "pydefect, finite-size charge corrections, 9 runs: 2 to 4 s each on 4 vCPUs (Intel Xeon), summing to 22 s.", "Its runs, timed or not, include those on the perfect crystal, and any on an element, but not those behind its hull of competing phases."]}}